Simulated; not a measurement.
{"formula": "Be2(BO3)(OH)", "space_group": "Pbca", "property": "relaxed structure and formation energy", "method": {"name": "r²SCAN", "program": "dft", "known_error": "On oxides and halides in our tests, it missed measured formation enthalpies by 0.07 eV per atom and volumes by 1% on average. Its competing phases and elements may have used any of our builds. Put on one zero, their energies agreed within 0.13 meV per atom in nine of ten, but about one magnetic run in fifty ended in another state."}, "notes": ["A learned potential took the relaxation's first steps, and DFT finished it. No distortion of lower symmetry was looked for, except any that an order of spins or orbitals brings, so the crystal may be unstable against one.", "The hull is built from a list of measured and predicted phases of these elements, in the same method. Most of those were relaxed by a learned potential and then loosely by DFT, which in a few left the potential's cell as it was.", "A label such as Be1 counts that element's sites, in the structure's order.", "The formation energy is relative to hcp Be, H₂ molecules, α-rhombohedral B and O₂ molecules.", "Our list of phases has no other structure of this formula, so none was compared.", "The gap in r²SCAN is typically 20 to 30% too narrow, by our tests."], "values": {"formation_energy_eV_per_atom": -2.535, "energy_above_hull_meV_per_atom": 0, "cohesive_energy_eV_per_atom": 5.97, "band_gap_eV": 6.54, "gap_is_direct": true, "least_direct_gap_eV": 6.54, "density_g_per_cm3": 2.38, "volume_Å3_per_atom": 8.19, "magnetic_order": "none", "dimensions_of_bonding": 3, "is_polar": false, "nearest_neighbours_Å": {"H–O": 0.97, "B–O": 1.37, "Be–O": 1.61}, "neighbours": {"Be1 and Be2": "4 O at 1.61 to 1.66 Å [BeO₄ tetrahedron, angles 104 to 116°]", "H": "1 O at 0.97 Å, facing 1 O at 1.94 Å (O–H···O 159°)", "B": "3 O at 1.37 Å", "O1, O2 and O3": "1 B at 1.37 Å and 2 Be at 1.61 to 1.66 Å", "O4": "1 H at 0.97 Å and 2 Be at 1.62 and 1.63 Å (Be–O–Be 133°)"}, "shortest_distances_of_other_pairs_Å": {"Be–Be": 2.66}, "lowest_mixture_of_other_formulas": [{"formula": "BeBO2(OH)", "space_group": "P2_1", "share_of_atoms": 0.75, "formation_energy_eV_per_atom": -2.36, "structure_is_from": "our own calculations"}, {"formula": "BeO", "space_group": "P6_3mc", "share_of_atoms": 0.25, "formation_energy_eV_per_atom": -2.978, "structure_is_from": "the Materials Project"}], "energy_above_that_mixture_meV_per_atom": -21}, "measured": ["Measured: density 2.3 g/cm³ (hambergite).", "Measured: density 2.36 g/cm³ (hambergite, printed as specific gravity).", "Measured: density 2.359 g/cm³ (hambergite).", "Measured: volume 8.25 Å³/atom (diffraction).", "Measured: volume 8.26 Å³/atom (diffraction)."], "structure": {"cell": {"a": 4.426, "b": 9.762, "c": 12.139}, "sites": [["Be", "8c", 0.2227, 0.2365, 0.068], ["Be", "8c", 0.24, 0.0015, 0.1889], ["H", "8c", 0.0396, 0.186, 0.7237], ["B", "8c", 0.2267, 0.1057, 0.3933], ["O", "8c", 0.0825, 0.6, 0.1026], ["O", "8c", 0.1173, 0.687, 0.4658], ["O", "8c", 0.1187, 0.5368, 0.3125], ["O", "8c", 0.2051, 0.1618, 0.6746]], "relaxed_in": "r²SCAN", "before_relaxation": {"source": "a calculated one from the Materials Project", "space_group": "Pbca", "cell": {"a": 4.431, "b": 9.731, "c": 12.124}, "sites": [["Be", "8c", 0.222, 0.2354, 0.068], ["Be", "8c", 0.2397, 0.0004, 0.1893], ["H", "8c", 0.0369, 0.1876, 0.7247], ["B", "8c", 0.2262, 0.1046, 0.3938], ["O", "8c", 0.0829, 0.5985, 0.1021], ["O", "8c", 0.118, 0.6865, 0.4662], ["O", "8c", 0.1188, 0.5357, 0.3127], ["O", "8c", 0.2042, 0.1638, 0.6757]]}}, "notes_on_the_results": {"notes": ["Through its 4 O, each Be shares corners with 4 Be (Be–O–Be 108 to 133°) and 3 B. Through its 3 O, B shares corners with 6 Be.", "The relaxed crystal is itself among the listed phases, one from the Materials Project, and the Materials Project or the COD lists a sample in its space group.", "No moments survive from a start with parallel spins.", "The band gap is direct, at Γ."]}, "run_times": {"relaxation_and_ground_state": ["The learned potential PET-MAD, first guess at the structure, which DFT may not use (64 atoms): 17 s on 4 vCPUs (AMD EPYC).", "r²SCAN single point, 2 runs (64 atoms): 24 s (84 k-points) and 46 s (20 k-points, spin-polarised) on 16 vCPUs.", "r²SCAN relaxation (64 atoms, 20 k-points, 6 steps): 9 s on 16 vCPUs (AMD EPYC).", "r²SCAN single point with band energies, 2 runs (64 atoms, 20 k-points): 6 s (bands at 4 k-points) and 13 s (bands at 54 k-points) on 16 vCPUs (AMD EPYC).", "Together these used 27 vCPU-minutes."]}}